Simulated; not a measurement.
{"material": "amorphous SiO₂/largely crystalline HfO₂ with an oxide layer of 50% La and 50% Nb, at 10.9×10¹⁴ cations/cm²", "family": "thinner and thicker dipole layers between amorphous silica and largely crystalline hafnia", "design": {"dopant": "La", "codopant": "Nb", "share": 50, "cations": 12}, "added_cations_1e14_per_cm2": {"La": 5.44, "Nb": 5.44}, "method": "Learned potentials made this structure. NEP89 quenched the two films, and PET-MAD relaxed them, and then, with every mass set to 25 u, melted the middle of the stack at 5000 K, held it at 3200 K for 4.5 ps, cooled it to 1400 K in 9 ps and then to 100 K, and relaxed it. r²SCAN at 500 eV (PAW, Γ point, dipole correction) then relaxed it for up to 12 steps, towards 0.12 eV/Å. Atoms tagged 0 stayed where the potentials put them, and those tagged 2 moved as one body. The undoped stacks' and crystalline oxides' values were calculated beforehand in the DFT code, with the same PAW files. A threshold shift is the vacuum step of a blank, which is the same stack with a layer of HfO₂, less this stack's. The blank's layer has as many cations as this one. What HSE06 adds to the blank is taken from a blank with eight. No cell was tested for whether bonds still join the silica to the hafnia.", "check_against_measurements": "At this dose the method failed its check. With La, Al and Y, mean shifts from the blank were 0.37 V off, where predicting no shift gives 0.29, though the three came out in the measured order. From the stack with no layer, which wasn't the check's zero, they were 0.20 V off. The measured values were interpolated or scaled from other doses, and the other elements and quantities are unchecked at this one. Measured with La alone, in other stacks: −55 mV for each 10¹⁴/cm² (Suarez-Segovia et al., IEEE Electron Device Letters), and −0.35 V from a cap of unknown dose (Sato et al., VLSI Symposium 2008). No measured shift was compared for Nb.", "limits": "There is no silicon channel, gate metal or fixed charge, and the layer was put at the interface by hand. The potentials have no explicit long-range electrostatics. PET-MAD's energies favour large dipoles more than r²SCAN's do, so it probably exaggerates differences between layers. The slab's free faces can set its gap. The melt's height is fixed by an assumed volume for each oxide, which the added thickness mostly repeats.", "note": "This is one small glass. Its step scatters from glass to glass by 0.6 to 1.2 V, depending on the layer, so only the mean of many is a prediction. A state's shares are as the DFT code divides it among the atoms, and another division would give other shares.", "zero_of_the_shifts": "The blank only adds HfO₂ to HfO₂, which should shift nothing, yet its vacuum step lies 0.41 ± 0.05 V from that of the stack with no layer, for an unknown cause. So the zero of these shifts is unsure by about that much, and those from the blank were mostly more negative than the measured ones.", "threshold_shift_of_all_cells_V": {"mean": -0.447, "standard_error": 0.075, "cells": 128, "mean_from_the_stack_with_no_layer": -0.037}, "r2SCAN": {"vacuum_step_hafnia_less_silica_eV": -1.144, "slab_gap_eV": 3.203, "highest_filled_state_shares": {"Si": 0.0, "O": 0.95, "Hf": 0.05, "Nb": 0.0, "La": 0.0}, "lowest_empty_state_shares": {"Si": 0.01, "O": 0.34, "Hf": 0.01, "Nb": 0.62, "La": 0.02}, "threshold_shift_V": -0.285, "largest_force_left_eV_per_angstrom": 0.119, "dopants": {"La": {"effective_coordination_number": 5.73, "oxygen_bond_angstrom": 2.472, "share_of_its_oxygens_on_Si": 0.27, "share_of_its_oxygens_on_Hf": 0.5}, "Nb": {"effective_coordination_number": 4.68, "oxygen_bond_angstrom": 1.917, "share_of_its_oxygens_on_Si": 0.31, "share_of_its_oxygens_on_Hf": 0.35}}, "Si_O_Si_bridges": 41, "oxygens_on_one_Si": 14, "O_O_bonds": 0}, "structure_from_the_learned_potentials": {"cell_angstrom": [10.5, 10.5, 32.0], "elements": "Si Si O O O Si O Si Si O O Si O O Si O O O O O O Si O O Si Si Si Si O O O Si O O O O Si O Si O O O O O Si O O O Si O O Si O Si O O Si O O O Si O Si O O O O O Si O Si O O O O Hf O Hf O Hf O O Hf O Hf Hf O O Hf O O O Hf O Hf O Hf O O O Hf O Hf O Hf Hf O Hf O O O O O O O O O O O O Hf O O O O Hf Hf O O Hf O O O Hf Hf Hf O Hf O O Hf O O O O Nb O O Nb O O O La Nb La O O O O La La O O La O O O La O O Nb O Nb O O O O O O Nb", "tags": "011011000100011110110110101111011001110111111100100100111010000011000100212111112222122221121212211111221112212111212121221212121222212221112211111111111111111111111111111111111111", "positions_angstrom": [[5.265, 9.789, 6.554], [7.575, 5.72, 9.601], [6.244, 6.71, 15.54], [4.364, 3.748, 6.959], [8.609, 5.186, 10.757], [1.8, 5.475, 12.477], [2.082, 4.79, 7.61], [4.171, 7.804, 8.567], [0.012, 1.104, 7.281], [1.766, 6.31, 16.259], [4.382, 6.175, 8.287], [0.307, 8.926, 6.289], [2.952, 1.602, 7.764], [9.122, 10.259, 14.701], [8.674, 9.244, 11.289], [3.976, 5.206, 14.913], [5.155, 7.574, 12.506], [5.263, 8.869, 7.932], [0.688, 5.228, 11.368], [9.014, 0.313, 11.167], [6.665, 4.502, 9.08], [10.184, 9.314, 13.92], [1.808, 2.933, 9.503], [0.81, 10.486, 6.393], [8.617, 1.898, 11.358], [8.231, 9.89, 6.526], [0.636, 6.548, 15.17], [5.839, 7.954, 11.062], [3.08, 9.33, 12.247], [2.893, 1.411, 12.702], [0.596, 0.721, 8.779], [3.217, 2.898, 13.384], [7.966, 2.097, 12.804], [3.448, 6.298, 5.918], [4.139, 8.991, 5.628], [9.657, 6.068, 15.612], [3.452, 0.257, 11.603], [9.594, 2.81, 16.127], [2.056, 1.378, 9.097], [0.332, 8.185, 14.93], [9.274, 8.325, 10.11], [7.571, 2.244, 10.169], [6.61, 6.674, 10.496], [2.72, 6.744, 12.13], [10.024, 4.401, 10.649], [2.686, 0.448, 10.217], [1.498, 8.148, 5.498], [10.365, 4.466, 9.086], [8.005, 3.062, 16.005], [6.758, 9.815, 5.868], [2.825, 8.132, 7.709], [6.248, 3.189, 9.974], [8.307, 6.558, 8.379], [2.994, 7.885, 6.101], [4.497, 8.141, 10.129], [0.92, 10.306, 13.611], [3.552, 7.923, 12.883], [8.932, 0.849, 6.918], [7.557, 4.416, 15.21], [9.318, 9.075, 5.6], [3.603, 5.219, 7.179], [0.397, 2.699, 7.17], [4.455, 2.186, 7.566], [5.073, 0.924, 6.728], [5.726, 3.702, 11.407], [9.416, 8.688, 12.645], [5.297, 2.321, 8.964], [10.45, 8.149, 7.708], [1.056, 3.74, 8.279], [5.008, 0.432, 11.465], [9.045, 8.014, 8.537], [8.076, 9.159, 7.959], [2.015, 5.598, 26.442], [7.14, 1.273, 19.248], [9.011, 5.598, 26.438], [7.876, 3.177, 19.615], [3.564, 0.118, 15.313], [3.643, 5.36, 22.309], [0.357, 7.04, 18.675], [7.691, 0.782, 22.299], [9.004, 2.788, 26.498], [2.01, 0.347, 26.448], [0.262, 1.639, 26.076], [0.266, 0.386, 24.492], [7.367, 5.064, 22.253], [9.017, 9.477, 24.978], [9.016, 0.349, 26.45], [0.261, 3.112, 24.69], [3.763, 6.887, 26.074], [8.841, 8.642, 19.304], [2.855, 1.343, 21.189], [5.512, 8.037, 26.501], [5.809, 8.18, 21.143], [5.508, 0.347, 26.434], [9.29, 6.664, 19.822], [7.27, 0.38, 24.492], [2.014, 4.225, 24.971], [9.194, 4.676, 22.892], [1.847, 4.364, 22.873], [1.376, 1.486, 18.885], [4.608, 2.535, 20.685], [5.386, 9.244, 22.855], [9.008, 4.223, 24.972], [7.249, 5.634, 24.492], [0.442, 5.987, 22.446], [3.815, 10.47, 22.403], [7.124, 9.93, 20.944], [5.506, 4.227, 24.975], [2.015, 2.79, 26.499], [7.272, 6.97, 21.702], [2.013, 8.04, 26.5], [5.825, 3.413, 19.389], [1.93, 9.709, 22.83], [5.474, 4.412, 22.748], [7.267, 8.358, 24.689], [9.786, 1.005, 21.487], [5.508, 5.595, 26.453], [8.874, 9.691, 22.925], [3.751, 0.378, 24.487], [4.394, 3.292, 16.893], [5.514, 9.469, 24.971], [5.505, 2.788, 26.499], [2.22, 6.806, 22.004], [3.764, 8.354, 24.681], [7.669, 2.746, 21.599], [3.758, 1.638, 26.068], [2.75, 0.021, 19.376], [3.76, 3.102, 24.674], [10.092, 7.618, 21.555], [7.262, 6.887, 26.076], [0.266, 8.358, 24.679], [0.267, 5.635, 24.487], [7.255, 3.108, 24.68], [0.128, 9.655, 21.886], [0.266, 6.891, 26.07], [2.014, 9.476, 24.973], [3.767, 5.631, 24.49], [5.724, 2.043, 17.693], [8.041, 6.179, 18.07], [0.256, 5.19, 20.642], [7.258, 1.641, 26.07], [9.018, 8.038, 26.502], [1.074, 9.521, 20.067], [4.575, 6.606, 21.013], [4.318, 1.333, 19.012], [0.444, 2.485, 17.519], [0.976, 0.798, 16.4], [3.934, 6.152, 17.712], [1.999, 0.799, 14.839], [7.031, 9.052, 11.36], [8.099, 5.016, 20.344], [1.65, 3.797, 17.28], [6.109, 1.003, 13.305], [7.378, 9.858, 18.996], [5.815, 4.942, 13.41], [3.871, 9.338, 20.67], [8.223, 8.3, 16.388], [8.742, 0.059, 17.59], [5.403, 1.329, 22.094], [0.103, 9.062, 17.68], [0.856, 2.85, 21.054], [6.075, 8.484, 19.114], [3.408, 7.947, 14.452], [4.538, 8.373, 16.308], [2.738, 9.076, 17.981], [2.787, 4.175, 12.523], [4.759, 2.891, 13.812], [2.563, 7.122, 19.607], [6.286, 9.599, 14.817], [2.226, 2.708, 14.677], [7.674, 10.081, 15.936], [9.834, 3.044, 18.964], [3.306, 4.868, 16.555], [9.911, 2.885, 11.21], [6.157, 10.388, 17.33], [7.431, 3.297, 17.521], [3.321, 4.039, 20.806], [7.116, 1.711, 15.651], [0.994, 5.746, 13.831], [7.886, 6.303, 16.28]]}, "structure_after_r2SCAN": {"cell_angstrom": [10.5, 10.5, 32.0], "elements": "Si Si O O O Si O Si Si O O Si O O Si O O O O O O Si O O Si Si Si Si O O O Si O O O O Si O Si O O O O O Si O O O Si O O Si O Si O O Si O O O Si O Si O O O O O Si O Si O O O O Hf O Hf O Hf O O Hf O Hf Hf O O Hf O O O Hf O Hf O Hf O O O Hf O Hf O Hf Hf O Hf O O O O O O O O O O O O Hf O O O O Hf Hf O O Hf O O O Hf Hf Hf O Hf O O Hf O O O O Nb O O Nb O O O La Nb La O O O O La La O O La O O O La O O Nb O Nb O O O O O O Nb", "tags": "011011000100011110110110101111011001110111111100100100111010000011000100212111112222122221121212211111221112212111212121221212121222212221112211111111111111111111111111111111111111", "positions_angstrom": [[5.265, 9.789, 6.554], [7.552, 5.742, 9.603], [5.868, 6.297, 15.574], [4.364, 3.748, 6.959], [8.597, 5.209, 10.745], [1.715, 5.208, 12.553], [2.082, 4.79, 7.61], [4.171, 7.804, 8.567], [0.012, 1.104, 7.281], [1.235, 5.855, 16.335], [4.382, 6.175, 8.287], [0.307, 8.926, 6.289], [2.952, 1.602, 7.764], [8.691, 9.869, 14.853], [8.617, 9.212, 11.303], [3.542, 4.784, 15.119], [5.056, 7.582, 12.507], [5.263, 8.869, 7.932], [0.7, 5.142, 11.333], [8.969, 0.281, 11.199], [6.665, 4.502, 9.08], [9.857, 9.035, 14.088], [1.808, 2.931, 9.498], [0.81, 10.486, 6.393], [8.532, 1.861, 11.417], [8.231, 9.89, 6.526], [0.208, 6.177, 15.164], [5.769, 7.959, 11.082], [2.717, 8.997, 12.142], [2.562, 1.038, 12.878], [0.596, 0.721, 8.779], [2.958, 2.508, 13.526], [7.858, 1.97, 12.86], [3.448, 6.298, 5.918], [4.139, 8.991, 5.628], [9.19, 5.638, 15.385], [3.18, -0.004, 11.711], [9.041, 2.409, 16.426], [2.056, 1.378, 9.097], [-0.078, 7.824, 15.047], [9.247, 8.332, 10.112], [7.482, 2.236, 10.244], [6.58, 6.729, 10.45], [2.861, 6.313, 12.281], [9.98, 4.372, 10.64], [2.637, 0.465, 10.274], [1.498, 8.148, 5.498], [10.365, 4.466, 9.086], [7.446, 2.578, 16.252], [6.758, 9.815, 5.868], [2.825, 8.132, 7.709], [6.197, 3.216, 9.995], [8.307, 6.558, 8.379], [2.994, 7.885, 6.101], [4.439, 8.137, 10.127], [0.628, 10.014, 13.917], [3.429, 7.729, 12.876], [8.932, 0.849, 6.918], [7.05, 3.928, 15.424], [9.318, 9.075, 5.6], [3.603, 5.219, 7.179], [0.397, 2.699, 7.17], [4.455, 2.186, 7.566], [5.073, 0.924, 6.728], [5.59, 3.734, 11.394], [9.253, 8.568, 12.667], [5.297, 2.321, 8.964], [10.45, 8.149, 7.708], [1.056, 3.74, 8.279], [4.753, 0.077, 11.741], [9.045, 8.014, 8.537], [8.076, 9.159, 7.959], [1.279, 4.896, 26.643], [6.519, 0.684, 19.452], [8.275, 4.896, 26.64], [7.235, 2.61, 19.809], [3.129, -0.237, 15.788], [2.928, 4.726, 22.504], [-0.155, 6.473, 18.906], [6.979, 0.155, 22.517], [8.268, 2.086, 26.699], [1.274, -0.355, 26.649], [-0.474, 0.937, 26.277], [-0.47, -0.316, 24.694], [6.648, 4.425, 22.439], [8.281, 8.775, 25.18], [8.28, -0.353, 26.651], [-0.475, 2.41, 24.891], [3.027, 6.186, 26.276], [8.2, 8.001, 19.48], [2.25, 0.753, 21.456], [4.776, 7.336, 26.703], [5.17, 7.566, 21.352], [4.772, -0.355, 26.636], [8.723, 6.024, 19.95], [6.534, -0.322, 24.693], [1.278, 3.523, 25.172], [8.46, 4.022, 23.088], [1.122, 3.719, 23.077], [0.828, 1.059, 19.139], [4.03, 1.961, 21.006], [4.668, 8.562, 23.06], [8.272, 3.521, 25.174], [6.513, 4.932, 24.694], [-0.282, 5.36, 22.655], [3.108, 9.805, 22.613], [6.472, 9.309, 21.138], [4.77, 3.526, 25.176], [1.279, 2.088, 26.7], [6.53, 6.357, 22.048], [1.277, 7.338, 26.702], [5.161, 2.812, 19.604], [1.21, 9.04, 23.023], [4.741, 3.692, 22.904], [6.531, 7.656, 24.891], [9.066, 0.407, 21.728], [4.772, 4.894, 26.654], [8.154, 9.042, 23.124], [3.015, -0.324, 24.688], [3.789, 2.788, 17.107], [4.777, 8.767, 25.172], [4.769, 2.086, 26.7], [1.507, 6.146, 22.195], [3.028, 7.652, 24.883], [6.905, 2.16, 21.769], [3.022, 0.936, 26.27], [2.108, -0.497, 19.597], [3.024, 2.4, 24.875], [9.408, 6.995, 21.736], [6.526, 6.185, 26.278], [-0.47, 7.656, 24.881], [-0.469, 4.933, 24.689], [6.519, 2.406, 24.881], [-0.592, 9.037, 22.082], [-0.47, 6.19, 26.272], [1.278, 8.774, 25.174], [3.031, 4.929, 24.692], [5.042, 1.497, 17.938], [7.723, 5.568, 18.063], [-0.476, 4.552, 20.87], [6.522, 0.939, 26.272], [8.282, 7.336, 26.703], [0.38, 9.061, 20.262], [3.905, 5.998, 21.246], [3.726, 0.744, 19.286], [-0.101, 2.076, 17.775], [0.496, 0.503, 16.608], [3.384, 5.668, 17.873], [1.656, 0.516, 15.156], [6.965, 9.066, 11.385], [7.35, 4.492, 20.494], [1.08, 3.409, 17.52], [6.11, 0.672, 13.376], [6.76, 9.275, 19.184], [5.338, 4.691, 13.515], [3.181, 8.721, 20.855], [7.852, 7.813, 16.478], [8.187, -0.49, 17.836], [4.762, 0.63, 22.367], [-0.471, 8.484, 17.884], [0.192, 2.22, 21.289], [5.433, 7.908, 19.288], [3.232, 7.749, 14.444], [4.061, 7.946, 16.484], [2.112, 8.592, 18.178], [2.534, 3.8, 12.668], [4.534, 2.501, 13.817], [2.035, 6.613, 19.802], [5.866, 9.21, 14.954], [2.003, 2.397, 14.862], [7.229, 9.592, 16.101], [9.205, 2.5, 19.214], [2.766, 4.403, 16.707], [9.809, 2.872, 11.237], [5.642, 9.81, 17.482], [6.774, 2.721, 17.734], [2.654, 3.402, 21.023], [6.701, 1.204, 15.762], [0.789, 5.571, 13.8], [7.5, 5.805, 16.28]]}, "run_times": ["melt and quench of 2 cells with the learned potential PET-MAD, 64 runs (180 atoms): 2,250 to 5,180 s each on 4 vCPUs (AMD EPYC, Intel Xeon).", "r²SCAN relaxation, 128 runs (180 atoms): 137 to 967 s each on 16 vCPUs (AMD EPYC, Intel Xeon).", "HSE06 single point, 4 runs (180 atoms): 591 to 1,078 s each on 16 vCPUs (AMD EPYC, Intel Xeon)."]}